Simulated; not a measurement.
{"formula": "NbNiTe5", "space_group": "Cmcm", "property": "Seebeck coefficient against doping and temperature", "of": {"carriers": "holes"}, "method": {"name": "Boltzmann equation at a constant relaxation time, on r²SCAN's bands with spin–orbit coupling and without rVV10", "program": "The DFT code and BoltzTraP2 26.3.1", "known_error": "In our tests on six undoped semimetals at 300 K, it had the wrong sign in four, and missed the measured coefficients by 9 to 177 μV/K. In later tests with the DFT code on ScAs and WSi₂, whose bands overlap by over 1 eV, it had the right signs, and missed their small coefficients by up to 7 μV/K. Our only test on a doped crystal whose bands overlap by over 0.1 eV in r²SCAN was Cu₃SbSe₄, which is really a semiconductor, and there it missed measured coefficients by up to 340 μV/K. Our checks add no k-points between the lines that a note describes, so a value can occasionally be off by several times what they show, above all where many bands cross near an edge, as in a supercell."}, "notes": ["Each mass is that of one parabolic band with as many holes and the same conductivity or Seebeck coefficient. Those are of the holes alone, and count the undoped crystal's own among them. The Seebeck mass is null where no such band was found.", "The values without an axis are for grains of all orientations side by side.", "While one sign of carrier conducts, the coefficient depends on how the relaxation time changes with energy, and not on its length. The second set of values has scattering in proportion to the density of states, which in doped crystals missed measurements by more, nearly always falling short, and sometimes had the wrong sign. Among undoped semimetals it had the measured sign in CoSi, NbP, NbAs, TaAs and ScAs, but on r²SCAN's bands not in Fe₂VAl.", "Doping only moves the Fermi level in the static crystal's bands, which is crude at 10²¹ per cm³. Phonon drag and polarons are left out, and whether the crystal can be so doped or so heated isn't calculated."], "caution": "Some of these results are doubtful; see the notes after them.", "values": {"net_doping_per_cm3": [1e+18, 1e+19, 1e+20, 1e+21], "seebeck_coefficient_microvolt_per_K": {"300 K": [-1, -1, -1, -2], "600 K": [-1, -1, -2, -2], "900 K": [-3, -3, -3, -1]}, "seebeck_coefficient_with_scattering_by_density_of_states_microvolt_per_K": {"300 K": [2, 1, 1, -10], "600 K": [-1, -1, -2, -16], "900 K": [-5, -6, -7, -17]}, "seebeck_coefficient_by_axis_microvolt_per_K": {"a": {"300 K": [2, 2, 2, -1], "600 K": [4, 4, 3, 1], "900 K": [7, 7, 7, 4]}, "b": {"300 K": [16, 16, 15, 11], "600 K": [23, 23, 24, 24], "900 K": [29, 29, 30, 33]}, "c": {"300 K": [-11, -11, -12, -11], "600 K": [-21, -21, -21, -18], "900 K": [-35, -35, -34, -25]}}, "conductivity_over_relaxation_time_1e18_per_ohm_m_s": {"300 K": [140, 140, 140, 140], "600 K": [140, 140, 140, 140], "900 K": [140, 140, 140, 140]}, "conductivity_over_relaxation_time_by_axis_1e18_per_ohm_m_s": {"a": {"300 K": [280, 280, 280, 290], "600 K": [280, 280, 280, 280], "900 K": [280, 280, 280, 280]}, "b": {"300 K": [29, 29, 30, 35], "600 K": [30, 30, 30, 35], "900 K": [31, 31, 31, 35]}, "c": {"300 K": [120, 120, 110, 97], "600 K": [120, 120, 110, 100], "900 K": [120, 120, 120, 110]}}, "undoped_seebeck_coefficient_microvolt_per_K": {"300 K": -1, "600 K": -1, "900 K": -3}, "undoped_seebeck_coefficient_with_scattering_by_density_of_states_microvolt_per_K": {"300 K": 2, "600 K": -1, "900 K": -5}, "undoped_seebeck_coefficient_by_axis_microvolt_per_K": {"a": {"300 K": 2, "600 K": 4, "900 K": 7}, "b": {"300 K": 16, "600 K": 23, "900 K": 29}, "c": {"300 K": -11, "600 K": -21, "900 K": -35}}, "undoped_conductivity_over_relaxation_time_1e18_per_ohm_m_s": {"300 K": 140, "600 K": 140, "900 K": 140}, "undoped_conductivity_over_relaxation_time_by_axis_1e18_per_ohm_m_s": {"a": {"300 K": 280, "600 K": 280, "900 K": 280}, "b": {"300 K": 29, "600 K": 30, "900 K": 31}, "c": {"300 K": 120, "600 K": 120, "900 K": 120}}, "undoped_carriers_of_each_sign_per_cm3": {"300 K": 2.9e+21, "600 K": 2.9e+21, "900 K": 3e+21}, "fermi_level_below_the_valence_band_top_eV": {"300 K": [0.88, 0.89, 0.89, 0.99], "600 K": [0.88, 0.89, 0.89, 0.98], "900 K": [0.88, 0.88, 0.89, 0.97]}, "conductivity_mass_in_electron_masses": {"300 K": [0.84, 0.84, 0.86, 1.0], "600 K": [0.87, 0.87, 0.88, 1.1], "900 K": [0.91, 0.91, 0.92, 1.1]}, "seebeck_mass_in_electron_masses": {"300 K": [null, null, null, null], "600 K": [0.22, 0.22, 0.2, null], "900 K": [0.33, 0.33, 0.32, 0.25]}, "overlap_of_these_bands_eV": 2.01}, "structure": {"cell": {"a": 3.683, "b": 13.386, "c": 15.109}, "sites": [["Ni", "4a", 0, 0, 0], ["Nb", "4c", 0, 0.4891, 0.25], ["Te", "4c", 0, 0.8293, 0.25], ["Te", "8f", 0, 0.1006, 0.1441], ["Te", "8f", 0, 0.3957, 0.0743]], "relaxed_in": "r²SCAN+rVV10", "starting_structure": "a calculated one from the Materials Project"}, "ground_state": {"method": "r²SCAN+rVV10", "program": "dft", "energy_above_hull_meV_per_atom": 0, "magnetic_order": "none"}, "notes_on_the_results": {"notes": ["The undoped crystal's own electrons and holes change the coefficient by 10 μV/K or more up to 10²¹ per cm³ at 300 K, up to 10²¹ at 600 K and up to 10²¹ at 900 K, and the second set's often at heavier doping and lower temperature too. Those values, of which some even have their sign reversed, hang on the overlap, and on giving electrons and holes the same relaxation time. r²SCAN can close a real gap. HSE06 gives these bands no gap.", "The bands have an overlap of 2.01 eV, against an overlap of 1.89 eV without spin–orbit coupling. A narrow gap or an overlap can change much with the method, and these results with it.", "The sums count the calculated bands' states within 1.2 eV of the band edges, with BoltzTraP2's limit on the Fermi function's argument (fd._FD_XMAX) set to 60. For the second set, our script finds the mean squared velocity at each energy in bins of 0.005 meV, on up to eight randomly shifted k-meshes.", "BoltzTraP2 interpolated the bands from 2,396 k-points that symmetry leaves distinct, and misses further points in and around the overlap by about 3 meV. The crystal's lattice planes lie up to 15.1 Å apart, so each k-point near a band edge was put on a line of 12 across the zone, at right angles to those planes. As a check, the sums were repeated with lines of half as many, and with a Fourier series that is smoother from one line to the next, and on a coarser mesh of the interpolated bands, each time with other random shifts. That changes the given tables of Seebeck coefficients and conductivities by 2% or less, with a coefficient's size taken as at least 86 μV/K and at most 500.", "If the real crystal has a gap, even HSE06 may leave it too narrow or closed, since the structure was relaxed without one, which can move the bonds that set it.", "The undoped values hang on the overlap, and the coefficient above all on the assumption that electrons and holes have the same relaxation time. At 300 K the two sets disagree even in its sign, so the bands alone don't settle it.", "No doping that was calculated gives the coefficient the carriers' own sign, so they have no power factor."]}, "run_times": {"this_property": ["r²SCAN single point (14 atoms, 24 k-points): 11 s on 4 vCPUs (AMD EPYC).", "r²SCAN single point (14 atoms, 324 k-points): 17 s on 16 vCPUs (AMD EPYC).", "r²SCAN single point with band energies (14 atoms, 225 k-points, bands at 124 k-points): 26 s on 16 vCPUs (AMD EPYC).", "r²SCAN+SOC single point with band energies, 7 runs (14 atoms, 160 k-points): from 64 s (bands at 40 k-points) to 2.0 min (bands at 132 k-points) on 16 vCPUs (AMD EPYC), summing to 12 min.", "r²SCAN+SOC single point with band energies, 10 runs (14 atoms, 160 k-points): from 2.5 min to 11 min (both of those: bands at 162 k-points) on 16 vCPUs (Intel Xeon), summing to 49 min.", "BoltzTraP2, band interpolation and Boltzmann transport, 2 runs (14 atoms, 28 bands): 3.6 min (2,396 irreducible k-points) and 3.6 min (1,979 irreducible k-points) on 16 vCPUs (Intel Xeon).", "BoltzTraP2, band interpolation and Boltzmann transport, 2 runs (14 atoms, 28 bands, 2,396 irreducible k-points): 2.3 to 3.8 min each on 4 vCPUs (AMD EPYC).", "Together these used 19 vCPU-hours."]}}